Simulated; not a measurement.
{"fragment": "CHCCHC", "formula": "C4H2", "face": "NiSi(010)", "about": "Part of a network of reactions for the thermal atomic layer deposition of NiSi on itself. The slab was cut from the crystal at rev-vdW-DF2's lattice (a = 5.156, b = 3.364, c = 5.600 Å), and is 6.7 Å thick, with its lowest 40% of atoms held and Ni and Si outermost. In rev-vdW-DF2 its surface energy is 16% above that of the lowest face that was tried, (111), at chemical potentials midway between those of the film's equilibria with its two neighbouring solids. In rev-vdW-DF2's tests of this slab with Cl, CO and an adatom, a finer k-mesh than the energies' moved an energy of adsorption by up to 0.01 eV (0.9%), a wider cell (where the site was the same) by 0.05 eV (3.9%), and more held layers by 0.03 eV (2.3%), where the percentages are of those energies' mean size. Large adsorbates in the wide cell also shift the top atoms sideways, by up to 0.5 Å, which those tests don't cover. ", "method": "Plane-wave PAW DFT. rev-vdW-DF2 made the structures and vibrations, from starts that learned potentials proposed, and r²SCAN+rVV10, optB88-vdW and RPBE are single points on those structures. optB88-vdW is close kin to rev-vdW-DF2, so their agreement shows little, and RPBE has no dispersion, so it binds large fragments too weakly. A star marks what is adsorbed. Each fragment is alone in its cell on a clean face, where a film that grows is crowded and rough. Energies are electronic, with no zero-point energy unless they say so. The slab is Ni40Si40, with its lowest 32 atoms held, in a cell of 1.16 nm² by 22.5 Å, with a dipole correction. Its k-mesh is 2×2 shifted for structures and 3×3 shifted for energies, which are extrapolated from a Gaussian smearing of 0.2 eV. Each energy had a search for lower electronic states. rev-vdW-DF2's also tested for a magnet, and the other methods have spin only where it found one. Free molecules and solids were relaxed in rev-vdW-DF2 too, in cells and meshes of their own, and each method has one cutoff for them and the slab. Atoms count as bonded within 1.22 times the sum of their covalent radii plus 0.1 Å, and hollows of different stacking aren't told apart. Wavenumbers are with the slab held still, so by the reduced mass the stretch of a bond to one of its atoms is too low, by up to about half where that atom is much the lighter.", "search": "The learned potential PET-MAD relaxed 112 starts, which were made by docking it at random sites. It then tried 64 changes to the lowest. Another learned potential relaxed 144 more starts. DFT relaxed 5 of the proposed structures.", "known_errors": ["Against 9 binding energies of H, O and small molecules on Ru, Rh and Ir, derived from measurements, the mean absolute error was 0.33 eV (29% of the mean size) in rev-vdW-DF2, 0.49 (43%) in r²SCAN+rVV10, 0.33 (29%) in optB88-vdW and 0.29 (25%) in RPBE. In rev-vdW-DF2, all of them were too strong. RPBE's error is mostly that of NH₃ and two alkanes, which it binds too weakly or not at all. In rev-vdW-DF2, 7 differences between them of over 0.2 eV (0.61 on average) were 25% off, and 100% had the right sign. So rev-vdW-DF2 missed our pass mark (0.2 eV and 25%, with differences under 50% off and 85% right in sign). Trends between faces are barely tested. No measured case had a halogen, a precursor or a large ligand, or was on Mo or a compound.", "A random 75 early fragments were searched again, about three times as hard and from another seed. In rev-vdW-DF2 that found a state over 0.1 eV lower (3% of a mean formation energy) in 6 of them, by at most 0.8 eV. The larger ones among them had had about 50 to 65 starts on PET-MAD, where later ones have 112."], "first_starts_that_became_something_else_on_PET-MAD": {"[CH]1[C]2[CH][C]12*": 1}, "formation_energy_eV": {"reaction": "4 CH4(g) → CHCCHC* + 7 H2(g)", "rev-vdW-DF2": 5.3, "r²SCAN+rVV10": 5.71, "optB88-vdW": 5.34, "RPBE": 6.53, "range": "1.23 eV, 22% of their mean size (0.41 eV without RPBE)", "signs": "agree"}, "in_rev-vdW-DF2": {"bonded": "C to 2 Ni and 1 Si; C to 1 Ni; C to 1 Ni and 1 Si (×2)", "bonds_to_the_slab_Å": {"C1–Si(s)": [1.85], "C1–Ni(s)": [2.01, 2.01], "C2–Ni(s)": [2.18], "C4–Si(s)": [1.94], "C4–Ni(s)": [2.12], "C5–Si(s)": [1.88], "C5–Ni(s)": [2.08]}, "own_bonds_Å": {"C1–C2": 1.44, "C2–H3": 1.1, "C2–C4": 1.49, "C4–C5": 1.43, "C5–H6": 1.1}, "bader_charge_e": -2.51, "bader_charges_e": {"C1": -1.05, "C2": -0.09, "H3": 0.06, "C4": -0.69, "C5": -0.79, "H6": 0.06}, "work_function_eV": {"clean": 5.01, "with_it": 4.69}, "d_band_centre_of_the_bonded_atoms_when_clean_eV": -1.77, "largest_move_of_a_slab_atom_Å": 1.18, "wavenumbers_cm-1": "266 306 338 411 435 501 534 617 638 741 793 990 1114 1146 1218 1267 2962 3018", "poses_and_their_eV_above_it_on_the_structures_mesh": [["C to 2 Ni and 1 Si; C to 1 Ni; C to 1 Ni and 1 Si (×2)", 0.0], ["C to 1 Ni and 2 Si; C to 1 Ni; C to 1 Ni and 1 Si; C to 2 Ni", 0.09], ["C to 1 Ni and 2 Si; C to 1 Si; C to 1 Ni and 1 Si", 0.14], ["C to 1 Ni and 2 Si; C to 1 Ni; C to 1 Ni and 1 Si; C to 2 Ni and 1 Si", 0.21], ["C to 2 Ni and 1 Si; C to 1 Ni; C to 1 Si; C to 1 Ni and 1 Si", 0.32]], "structure_Å": "C1 0.00 0.00 0.94; C2 0.15 -1.31 1.50; H3 0.88 -1.51 2.29; C4 -0.72 -2.46 1.14; C5 -0.38 -3.81 1.50; H6 0.18 -4.04 2.41; Si(s) -1.63 0.50 0.21; Ni(s) 0.86 1.63 0.14; Ni(s) 1.56 -0.76 -0.08; Si(s) -2.30 -2.28 0.02; Ni(s) 0.89 -3.20 -0.02; Si(s) -0.52 -5.04 0.08"}, "notes_on_the_results": {"doubts": ["It moves an atom of the slab by 1.18 Å, so it doesn't simply lie on the face as that was cut."]}, "run_times": ["a search for a fragment's poses with the learned potential PET-MAD (86 atoms): 743 s on 16 vCPUs (Intel Xeon).", "relaxations with a learned potential, and not DFT (86 atoms): 36 s on one shared H100.", "rev-vdW-DF2 relaxation of a slab, 6 runs (80 to 86 atoms): 40 to 190 s each on 16 vCPUs (AMD EPYC, Intel Xeon).", "rev-vdW-DF2 single point on a slab, with a search for lower electronic states, 4 runs (80 to 86 atoms): 25 to 2,053 s each on 16 vCPUs (AMD EPYC, Intel Xeon).", "r²SCAN+rVV10 single point on a slab, with a search for lower electronic states, 2 runs (80 to 86 atoms): 121 to 243 s each on 16 vCPUs (AMD EPYC, Intel Xeon).", "optB88-vdW single point on a slab, with a search for lower electronic states, 2 runs (80 to 86 atoms): 48 to 131 s each on 16 vCPUs (Intel Xeon).", "RPBE single point on a slab, with a search for lower electronic states, 2 runs (80 to 86 atoms): 28 to 38 s each on 16 vCPUs (AMD EPYC).", "rev-vdW-DF2 force constants of an adsorbate by finite differences in the DFT code (86 atoms): 463 s on 16 vCPUs (AMD EPYC)."]}